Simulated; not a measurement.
{"formula": "Y2RhAl8", "space_group": "P4/mmm", "property": "relaxed structure and formation energy", "method": {"name": "r²SCAN", "program": "dft", "known_error": "On alloys and other crystals with few anions or none in our tests, it missed measured formation enthalpies by 0.05 eV per atom and volumes by 1.5% on average. Its competing phases and elements may have used one too. Put on one zero, their energies agreed within 0.13 meV per atom in nine of ten, but about one magnetic run in fifty ended in another state."}, "notes": ["A learned potential took the relaxation's first steps, and DFT finished it. No distortion of lower symmetry was looked for, except any that an order of spins or orbitals brings, so the crystal may be unstable against one.", "The hull is built from a list of measured and predicted phases of these elements, in the same method. Most of those were relaxed by a learned potential and then loosely by DFT, which in a few left the potential's cell as it was.", "In our tests the cohesive energies of 22 transition metals missed by 0.4 eV per atom on average, and a compound carries its elements' errors in proportion.", "The states at the Fermi level are averaged over about 0.1 eV.", "A label such as Al1 counts that element's sites, in the structure's order.", "The formation energy is relative to hcp Y (ferromagnetic in r²SCAN, unlike the real metal; the moments lower it by about 40 meV per atom), fcc Rh and fcc Al.", "Our list of phases has no other structure of this formula, so none was compared."], "values": {"formation_energy_eV_per_atom": -0.585, "energy_above_hull_meV_per_atom": 24, "cohesive_energy_eV_per_atom": 4.44, "band_gap_eV": 0.0, "states_at_fermi_level_per_eV_per_atom": 0.29, "unenhanced_sommerfeld_coefficient_mJ_per_K2_per_mol_of_atoms": 0.68, "density_g_per_cm3": 4.08, "volume_Å3_per_atom": 18.39, "magnetic_order": "none", "dimensions_of_bonding": 3, "is_polar": false, "nearest_neighbours_Å": {"Rh–Al": 2.52, "Al–Al": 2.69, "Y–Al": 3.0}, "neighbours": {"Y": "12 Al (4 at 3.00 and 8 at 3.01 Å)", "Rh": "8 Al at 2.52 Å [cube]", "Al1": "4 Y at 3.01 Å and 8 Al (4 at 3.01 and 4 at 3.05 Å) [cuboctahedron]", "Al2": "8 Al (4 at 2.96 and 4 at 3.05 Å) and 4 Y at 3.01 Å [cuboctahedron]", "Al3": "2 Rh at 2.52 Å, 7 Al (1 at 2.69, 2 at 2.96 and 4 at 3.01 Å) and 2 Y at 3.00 Å"}, "shortest_distances_of_other_pairs_Å": {"Y–Rh": 3.45}, "lowest_mixture_of_other_formulas": [{"formula": "YAl3", "space_group": "P6_3/mmc", "share_of_atoms": 0.509, "formation_energy_eV_per_atom": -0.468, "structure_is_from": "the Materials Project"}, {"formula": "Y2Rh3Al9", "space_group": "Cmcm", "share_of_atoms": 0.255, "formation_energy_eV_per_atom": -0.894, "structure_is_from": "the Materials Project"}, {"formula": "YRh2Al10", "space_group": "Cmcm", "share_of_atoms": 0.236, "formation_energy_eV_per_atom": -0.609, "structure_is_from": "Alexandria"}], "energy_above_that_mixture_meV_per_atom": 24}, "structure": {"cell": {"a": 4.259, "c": 11.156}, "sites": [["Y", "2g", 0, 0, 0.3097], ["Rh", "1a", 0, 0, 0], ["Al", "2e", 0, 0.5, 0.5], ["Al", "2h", 0.5, 0.5, 0.3049], ["Al", "4i", 0, 0.5, 0.1207]], "relaxed_in": "r²SCAN", "before_relaxation": {"source": "a calculated one from the Alexandria database", "space_group": "P4/mmm", "cell": {"a": 4.281, "c": 11.186}, "sites": [["Y", "2g", 0, 0, 0.3101], ["Rh", "1a", 0, 0, 0], ["Al", "2e", 0, 0.5, 0.5], ["Al", "2h", 0.5, 0.5, 0.3061], ["Al", "4i", 0, 0.5, 0.1206]]}}, "notes_on_the_results": {"notes": ["The relaxed crystal is itself among the listed phases, one from Alexandria.", "No moments survive from a start with parallel spins."]}, "run_times": {"relaxation_and_ground_state": ["The learned potential PET-MAD, first guess at the structure, which DFT may not use (11 atoms): 11 s on 4 vCPUs (AMD EPYC).", "r²SCAN single point, 4 runs (11 atoms): from 8 s (192 k-points, light settings) to 15 s (432 k-points) on 4 vCPUs (AMD EPYC), summing to 46 s.", "r²SCAN relaxation, 2 runs (11 atoms, 5 steps): 10 s (196 k-points) and 14 s (432 k-points) on 16 vCPUs (AMD EPYC).", "r²SCAN single point with band energies (11 atoms, 256 k-points, bands at 121 k-points): 9 s on 16 vCPUs (AMD EPYC).", "Together these used 13 vCPU-minutes."]}}